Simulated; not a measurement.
{"material": "amorphous SiO₂/largely crystalline HfO₂ with an oxide layer of 75% Tb and 25% P", "family": "dipole layers between amorphous silica and largely crystalline hafnia", "design": {"dopant": "Tb", "codopant": "P", "share": 25}, "added_cations_1e14_per_cm2": {"P": 1.81, "Tb": 5.44}, "method": "Learned potentials made this structure. NEP89 quenched the two films, and PET-MAD relaxed them, and then, with every mass set to 25 u, melted the middle of the stack at 5000 K, held it at 3200 K for 4.5 ps, cooled it to 1400 K in 9 ps and then to 100 K, and relaxed it. r²SCAN in our DFT code at 500 eV (PAW, Γ point, dipole correction) then relaxed it for up to 12 steps, towards 0.12 eV/Å. Atoms tagged 0 stayed where the potentials put them, and those tagged 2 moved as one body. The undoped stacks' and crystalline oxides' values were calculated beforehand in our DFT code, with the same PAW files. A threshold shift is the vacuum step of a blank, which is the same stack with a layer of HfO₂, less this stack's. The learned potential is poor for open 4f shells, so it melted Y in place of Tb, and only the DFT relaxation tells the two apart. There Tb is trivalent, with its 4f electrons held in the core, so their levels are left out of the gap. In trials with P alone, no chain of bonds joined the silica to the hafnia in 3 of 16 cells. The shift of such a cell is that of two separate faces with the oxide between them, and not of a bonded gate stack.", "check_against_measurements": "This method missed its check: for six elements, differences between mean shifts were 0.32 V off, where 0.25 was allowed and predicting no change gives 0.44. That supports a large change's direction, and not its size. The other quantities are unchecked. No measured shift was compared for P. No measured shift was compared for Tb.", "limits": "There is no silicon channel, gate metal or fixed charge, and the layer was put at the interface by hand. The potentials have no explicit long-range electrostatics. PET-MAD's energies favour large dipoles more than r²SCAN's do, so it probably exaggerates differences between layers. The slab's free faces can set its gap. The melt's height is fixed by an assumed volume for each oxide, which the added thickness mostly repeats.", "note": "This is one small glass. Its step scatters from glass to glass by 0.6 to 1.2 V, depending on the layer, so only the mean of many is a prediction. A state's shares are as our DFT code divides it among the atoms, and another division would give other shares.", "caution": "Some of these results are doubtful; see the notes after them.", "zero_of_the_shifts": "The blank only adds HfO₂ to HfO₂, which should shift nothing, yet its vacuum step lies 0.26 ± 0.05 V from that of the stack with no layer, for an unknown cause. So the zero of these shifts is unsure by about that much, and those from the blank were mostly more negative than the measured ones.", "threshold_shift_of_all_cells_V": {"mean": -0.314, "standard_error": 0.079, "cells": 126, "mean_from_the_stack_with_no_layer": -0.048}, "r2SCAN": {"vacuum_step_hafnia_less_silica_eV": -1.26, "slab_gap_eV": 4.262, "highest_filled_state_shares": {"Si": 0.01, "O": 0.95, "Hf": 0.02, "P": 0.0, "Tb": 0.02}, "lowest_empty_state_shares": {"Si": 0.0, "O": 0.4, "Hf": 0.6, "P": 0.0, "Tb": 0.0}, "threshold_shift_V": -0.524, "largest_force_left_eV_per_angstrom": 0.411, "dopants": {"P": {"effective_coordination_number": 3.95, "oxygen_bond_angstrom": 1.545, "share_of_its_oxygens_on_Si": 0.12, "share_of_its_oxygens_on_Hf": 0.5}, "Tb": {"effective_coordination_number": 5.21, "oxygen_bond_angstrom": 2.271, "share_of_its_oxygens_on_Si": 0.36, "share_of_its_oxygens_on_Hf": 0.45}}, "Si_O_Si_bridges": 44, "oxygens_on_one_Si": 8, "O_O_bonds": 0}, "structure_from_the_learned_potentials": {"cell_angstrom": [10.5, 10.5, 30.0], "elements": "Si Si Si O O Si O Si O O O O O Si O Si O Si O O O Si O O Si O O O O O Si Si Si O Si Si O Si O O O O Si O Si O O O O O Si Si O O O Si Si O O O Si O O Si O O O O O O O O O O Hf O Hf Hf Hf O O Hf O O O O O O Hf Hf O Hf Hf O O Hf Hf O O Hf Hf Hf O O O Hf O Hf O Hf Hf O O O O O Hf O O Hf O O O O O O O O O O Hf O O O O O Hf O O Hf O O O Hf P O O Tb Tb Tb Tb O O P O O O O O O O Tb O O O Tb", "tags": "0111111110000101010111011111001000110011111001111100000000010000100101112111222211211221122121221212212121112212111211221111212112112221212222211111111111111111111111", "positions_angstrom": [[6.223, 4.49, 6.731], [6.114, 4.541, 9.838], [8.309, 2.592, 10.924], [6.173, 1.403, 12.87], [8.606, 7.53, 13.122], [1.338, 5.63, 11.067], [0.854, 4.945, 9.69], [10.169, 7.502, 12.676], [0.147, 6.03, 12.13], [4.187, 0.811, 6.081], [7.568, 8.087, 6.182], [6.368, 3.982, 8.259], [7.666, 4.291, 5.983], [3.717, 8.852, 12.013], [9.73, 7.758, 7.663], [4.756, 1.219, 12.163], [4.166, 2.169, 8.275], [7.521, 1.922, 13.692], [9.373, 4.705, 7.918], [8.509, 2.539, 12.536], [3.224, 8.0, 13.32], [2.085, 8.407, 14.467], [4.89, 8.663, 6.536], [0.612, 8.014, 13.916], [7.729, 7.758, 14.5], [6.373, 6.121, 10.291], [7.045, 6.411, 15.145], [6.728, 9.159, 10.69], [3.679, 10.112, 8.374], [10.27, 10.38, 7.391], [7.295, 10.315, 9.644], [9.988, 9.17, 8.405], [6.169, 7.696, 6.991], [6.127, 0.39, 8.556], [6.043, 7.733, 10.191], [3.925, 4.096, 11.92], [9.416, 6.224, 5.634], [9.2, 7.764, 6.129], [9.604, 3.116, 10.112], [2.41, 4.674, 11.773], [0.849, 0.094, 17.16], [10.461, 8.52, 11.421], [1.325, 8.53, 10.511], [8.571, 9.499, 9.082], [10.389, 3.931, 8.93], [4.639, 7.938, 11.039], [7.858, 1.116, 10.42], [7.135, 3.663, 10.7], [1.96, 7.04, 10.55], [0.36, 3.059, 16.381], [9.216, 4.729, 6.287], [3.746, 9.859, 6.754], [6.428, 7.874, 8.615], [5.076, 3.48, 6.126], [2.205, 9.547, 6.214], [0.645, 10.102, 6.058], [0.906, 2.618, 6.388], [0.977, 9.071, 9.025], [0.717, 1.18, 5.586], [4.628, 4.194, 10.432], [3.995, 2.358, 6.655], [5.842, 6.102, 6.693], [2.51, 2.918, 6.262], [4.596, 0.791, 9.037], [4.664, 0.933, 10.596], [0.59, 2.769, 8.008], [10.373, 3.712, 5.712], [2.463, 9.458, 11.182], [10.183, 8.895, 5.363], [6.418, 8.752, 14.632], [4.331, 10.222, 12.735], [4.708, 4.859, 13.072], [9.822, 4.67, 22.815], [5.016, 3.951, 16.838], [8.143, 4.787, 19.212], [3.012, 5.509, 19.414], [1.073, 0.535, 23.108], [6.322, 8.443, 24.205], [2.818, 3.197, 24.207], [6.322, 9.917, 22.816], [4.511, 3.318, 20.223], [9.868, 2.165, 20.57], [6.322, 1.945, 22.622], [1.129, 0.762, 20.883], [4.824, 9.247, 17.142], [4.57, 1.9, 24.58], [1.072, 1.905, 24.58], [4.567, 0.845, 20.934], [6.27, 2.216, 20.5], [9.822, 3.199, 24.208], [2.823, 9.92, 22.822], [9.893, 7.417, 20.481], [6.319, 3.196, 24.207], [9.748, 8.751, 18.88], [1.072, 7.153, 24.581], [9.825, 8.448, 24.209], [4.682, 9.975, 19.029], [2.822, 1.947, 22.622], [6.203, 0.885, 18.946], [4.572, 0.533, 23.107], [4.57, 5.782, 23.101], [8.105, 9.986, 19.383], [6.325, 7.194, 22.618], [4.734, 6.113, 21.007], [8.068, 1.9, 24.579], [0.913, 9.992, 19.112], [7.989, 6.01, 20.913], [2.818, 2.084, 20.386], [8.073, 7.15, 24.574], [1.071, 5.787, 23.105], [6.347, 7.326, 20.559], [1.068, 4.347, 24.634], [9.863, 5.91, 19.101], [1.073, 3.316, 20.712], [2.432, 7.953, 18.31], [4.57, 4.342, 24.628], [1.16, 4.748, 19.197], [1.065, 6.012, 20.952], [9.828, 1.95, 22.624], [2.823, 8.446, 24.207], [1.605, 5.765, 17.327], [7.708, 10.009, 17.359], [4.417, 1.332, 16.153], [7.965, 0.828, 20.98], [8.07, 4.343, 24.63], [8.18, 3.345, 20.658], [9.824, 9.92, 22.821], [9.772, 0.728, 19.195], [2.393, 3.079, 18.556], [6.321, 4.667, 22.815], [2.858, 7.209, 20.512], [8.622, 4.418, 17.047], [4.573, 7.148, 24.574], [2.821, 7.197, 22.62], [9.833, 7.199, 22.621], [6.559, 3.466, 18.795], [8.071, 5.782, 23.103], [1.191, 8.507, 20.548], [2.819, 4.67, 22.819], [8.072, 0.532, 23.107], [4.574, 9.59, 24.632], [8.07, 9.592, 24.633], [1.074, 9.596, 24.637], [4.794, 4.754, 18.642], [2.642, 6.876, 17.198], [8.688, 1.946, 16.969], [3.804, 2.5, 12.394], [6.374, 2.14, 16.924], [9.359, 10.338, 16.073], [6.689, 8.054, 17.006], [4.617, 9.991, 15.094], [6.43, 8.734, 19.105], [8.715, 8.269, 15.673], [9.555, 3.197, 17.133], [4.114, 6.385, 17.22], [2.453, 7.472, 15.762], [8.239, 0.742, 14.471], [8.153, 8.52, 20.842], [4.352, 8.567, 20.403], [6.896, 2.986, 14.779], [6.468, 6.076, 18.77], [5.69, 4.802, 14.919], [2.871, 0.498, 18.884], [2.393, 9.917, 14.873], [9.944, 3.354, 18.704], [2.296, 1.684, 16.873]]}, "structure_after_r2SCAN": {"cell_angstrom": [10.5, 10.5, 30.0], "elements": "Si Si Si O O Si O Si O O O O O Si O Si O Si O O O Si O O Si O O O O O Si Si Si O Si Si O Si O O O O Si O Si O O O O O Si Si O O O Si Si O O O Si O O Si O O O O O O O O O O Hf O Hf Hf Hf O O Hf O O O O O O Hf Hf O Hf Hf O O Hf Hf O O Hf Hf Hf O O O Hf O Hf O Hf Hf O O O O O Hf O O Hf O O O O O O O O O O Hf O O O O O Hf O O Hf O O O Hf P O O Tb Tb Tb Tb O O P O O O O O O O Tb O O O Tb", "tags": "0111111110000101010111011111001000110011111001111100000000010000100101112111222211211221122121221212212121112212111211221111212112112221212222211111111111111111111111", "positions_angstrom": [[6.223, 4.49, 6.731], [6.205, 4.499, 9.859], [8.381, 2.52, 10.937], [6.156, 1.364, 12.867], [8.873, 7.308, 12.898], [1.494, 5.623, 11.007], [0.792, 4.992, 9.701], [10.449, 7.527, 12.681], [0.549, 6.083, 12.249], [4.187, 0.811, 6.081], [7.568, 8.087, 6.182], [6.368, 3.982, 8.259], [7.666, 4.291, 5.983], [3.806, 8.773, 11.957], [9.73, 7.758, 7.663], [4.745, 1.158, 12.156], [4.166, 2.169, 8.275], [7.488, 1.882, 13.704], [9.373, 4.705, 7.918], [8.569, 2.312, 12.547], [3.27, 7.884, 13.209], [2.337, 8.394, 14.469], [4.89, 8.663, 6.536], [0.784, 8.286, 13.902], [7.917, 7.43, 14.211], [6.469, 6.081, 10.272], [7.365, 6.106, 15.001], [6.747, 9.133, 10.688], [3.679, 10.112, 8.374], [10.27, 10.38, 7.391], [7.285, 10.296, 9.636], [9.988, 9.17, 8.405], [6.169, 7.696, 6.991], [6.127, 0.39, 8.556], [6.11, 7.686, 10.186], [3.983, 3.994, 11.922], [9.416, 6.224, 5.634], [9.2, 7.764, 6.129], [9.668, 3.057, 10.121], [2.501, 4.551, 11.603], [1.272, -0.416, 16.968], [10.64, 8.5, 11.397], [1.452, 8.497, 10.438], [8.571, 9.499, 9.082], [10.389, 3.931, 8.93], [4.705, 7.832, 11.004], [7.852, 1.096, 10.393], [7.264, 3.655, 10.72], [2.092, 7.009, 10.397], [0.924, 2.591, 16.17], [9.216, 4.729, 6.287], [3.746, 9.859, 6.754], [6.428, 7.874, 8.615], [5.076, 3.48, 6.126], [2.205, 9.547, 6.214], [0.645, 10.102, 6.058], [0.906, 2.618, 6.388], [0.977, 9.071, 9.025], [0.717, 1.18, 5.586], [4.764, 4.07, 10.478], [3.995, 2.358, 6.655], [5.842, 6.102, 6.693], [2.51, 2.918, 6.262], [4.596, 0.791, 9.037], [4.67, 0.938, 10.588], [0.59, 2.769, 8.008], [10.373, 3.712, 5.712], [2.599, 9.421, 11.091], [10.183, 8.895, 5.363], [6.61, 8.353, 14.105], [4.428, 10.124, 12.677], [4.685, 4.776, 13.1], [10.523, 4.185, 22.661], [5.516, 3.776, 16.98], [8.837, 4.349, 19.101], [3.674, 5.206, 19.126], [1.774, 0.05, 22.954], [7.023, 7.959, 24.05], [3.519, 2.712, 24.053], [7.023, 9.432, 22.661], [5.156, 2.832, 20.203], [10.585, 1.715, 20.429], [7.023, 1.46, 22.468], [1.83, 0.291, 20.746], [5.549, 9.028, 16.955], [5.271, 1.416, 24.426], [1.773, 1.42, 24.426], [5.252, 0.347, 20.753], [6.986, 1.735, 20.36], [10.523, 2.714, 24.053], [3.524, 9.435, 22.667], [10.576, 6.934, 20.356], [7.02, 2.711, 24.052], [10.424, 8.24, 18.791], [1.773, 6.668, 24.426], [10.526, 7.963, 24.055], [5.372, 9.625, 18.885], [3.523, 1.463, 22.467], [6.885, 0.517, 18.75], [5.273, 0.049, 22.952], [5.271, 5.297, 22.946], [8.828, 9.524, 19.264], [7.026, 6.709, 22.464], [5.451, 5.6, 20.802], [8.769, 1.416, 24.424], [1.567, 9.478, 18.884], [8.678, 5.555, 20.774], [3.444, 1.593, 20.222], [8.774, 6.666, 24.42], [1.772, 5.302, 22.95], [7.036, 6.925, 20.413], [1.769, 3.863, 24.479], [10.562, 5.436, 18.975], [1.757, 2.878, 20.574], [2.955, 7.606, 18.105], [5.272, 3.857, 24.474], [1.864, 4.304, 19.005], [1.779, 5.533, 20.792], [10.529, 1.465, 22.469], [3.524, 7.961, 24.053], [2.155, 5.388, 17.14], [8.48, 9.495, 17.301], [4.963, 1.143, 16.093], [8.63, 0.371, 20.838], [8.771, 3.858, 24.475], [8.916, 2.893, 20.523], [10.525, 9.435, 22.666], [10.473, 0.27, 19.084], [3.01, 2.613, 18.43], [7.022, 4.182, 22.661], [3.494, 6.818, 20.359], [9.236, 3.984, 16.918], [5.274, 6.664, 24.419], [3.522, 6.712, 22.466], [10.534, 6.714, 22.467], [7.215, 3.097, 18.783], [8.772, 5.297, 22.948], [1.863, 8.053, 20.432], [3.52, 4.185, 22.664], [8.773, 0.047, 22.953], [5.275, 9.106, 24.478], [8.772, 9.107, 24.478], [1.775, 9.111, 24.483], [5.489, 4.345, 18.855], [3.026, 6.613, 16.894], [9.251, 1.541, 16.842], [3.778, 2.412, 12.427], [6.898, 2.02, 16.726], [9.785, 10.042, 15.784], [7.264, 7.662, 16.895], [5.294, 9.876, 14.898], [7.076, 8.38, 19.016], [8.892, 8.062, 15.335], [10.163, 2.758, 16.988], [4.478, 6.295, 16.497], [2.37, 7.303, 15.651], [7.876, 0.655, 14.682], [8.83, 8.052, 20.728], [5.003, 8.101, 20.192], [7.011, 3.083, 14.67], [7.155, 5.728, 18.644], [5.615, 4.836, 15.018], [3.484, 0.029, 18.681], [2.959, 9.794, 14.935], [10.626, 2.899, 18.526], [2.825, 1.185, 16.669]]}, "notes_on_the_results": {"known_limit": "Where our DFT code holds a lanthanide's 4f shell in the core, it uses pslibrary's PAW files with an added f projector. That projector was set by agreement with VASP, so a repeat in VASP isn't wholly independent. "}, "run_times": ["melt and quench of 2 cells with the learned potential PET-MAD, 64 runs (166 atoms): 2,420 to 5,360 s each on 4 vCPUs (AMD EPYC, Intel Xeon).", "r²SCAN relaxation in our DFT code, 128 runs (166 atoms): 146 to 1,028 s each on 16 vCPUs (AMD EPYC, Intel Xeon).", "HSE06 single point in our DFT code, 4 runs (166 atoms): 544 to 955 s each on 16 vCPUs (AMD EPYC, Intel Xeon)."]}